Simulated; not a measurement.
{"material": "amorphous In₃₀Sn₂₇Ge₂₆Zn₁₇ oxide", "family": "amorphous oxide semiconductors", "design": {"base": "In", "second": "Ge", "second_percent": 26, "third": "Zn", "third_percent": 17, "fourth": "Sn", "fourth_percent": 27}, "nominal_atomic_percent": {"Ge": 9.7, "In": 11.19, "O": 62.69, "Sn": 10.07, "Zn": 6.34}, "method": "One cell of this glass, which learned potentials quenched from the melt and DFT then relaxed. One cell's values scatter about the glass's. Springs kept the hot anions from pairing. So fast a quench leaves more disorder than a real glass has, and the composition may really crystallise or unmix. VASP then calculated the cells in r²SCAN+rVV10 at one k-point, without spin. A cell counts as relaxed if no force is over 0.15 eV/Å. A learned potential proposes how the ions follow a strain or a field, and directions in which it slides are pinned. That can leave one cell's modulus a fifth too high. The moduli are Voigt's averages, an upper bound. Neighbours are counted within 1.32 times the cation's usual distance to its three nearest anions, and their means are over the cations. The mean bond length averages each kind of bond's median. The formation energy is from the elements' crystals and molecules, whose runs had their own cutoff and k-meshes, with no correction. The electrons' responses are plain r²SCAN's. The spectrum is of independent electrons on a finer mesh, with the empty bands raised by HSE06's shift. Tauc's line is fitted where α is 30,000 to 200,000 per cm, and no gap is given where it ends well below the cells' lowest transitions. The index is at 633 nm, from ε∞ in a finite field, with that spectrum's dispersion.", "check_against_measurements": {"summary": "Against measurements on dense films and bulk glasses of oxides and oxynitrides, this method's mean error, and its root-mean-square error in a change, were: density 1% low and 5% (45 cases); Young's modulus 18% low and 21% (29 cases); index 1% high and 3% (34 cases); dielectric constant κ 3% low and 37% (76 cases); Tauc gap 13% low and 23% (31 cases, and 1 with no value). Over amorphous materials of all sorts, they were 1% high and 2% for 50 bond lengths, and 1% high and 13% for 53 coordination numbers. No formation energy or thermal conductivity was compared.", "properties": {"density": {"bar": "met", "least_change_taken_as_resolved": "12%"}, "Young's modulus": {"bar": "missed, with an error in a change of 21% (23% among films), against a bar of 11% and 64% for predicting no change", "least_change_taken_as_resolved": "26%"}, "refractive index": {"bar": "missed, with an error in a change of 4.1% among films, against a bar of 3.5% and 19% for predicting no change", "least_change_taken_as_resolved": "7%"}, "dielectric constant κ": {"bar": "missed, with an error in a change of 37% (45% among films), against a bar of 15% and 90% for predicting no change", "least_change_taken_as_resolved": "57%"}, "mean bond length": {"bar": "missed, with an error in a change of 2.7% among films, against a bar of 2% and 22% for predicting no change", "least_change_taken_as_resolved": "4%"}, "mean coordination number": {"bar": "missed, with an error in a change of 13% (15% among films), against a bar of 10% and 69% for predicting no change", "least_change_taken_as_resolved": "17%"}}}, "atoms_in_the_cell": {"Ge": 10, "In": 10, "O": 62, "Sn": 10, "Zn": 7}, "density_g_per_cm3": 5.921, "youngs_modulus_gpa": 91.958, "mean_coordination": 5.081, "mean_bond_length_angstrom": 2.012, "formation_energy_ev_per_atom": -1.738, "bulk_modulus_gpa": 95.371, "shear_modulus_gpa": 34.331, "failures": [], "structure_from_the_learned_potential": {"cubic_cell_side_angstrom": 10.84, "positions_angstrom": {"Ge": [[6.712, 9.919, 4.855], [7.275, 3.008, 0.955], [10.061, 5.001, 7.445], [6.925, 4.616, 6.846], [9.373, 7.468, 4.329], [2.981, 0.386, 5.258], [5.041, 7.192, 0.461], [3.379, 9.699, 7.762], [2.13, 8.055, 1.112], [4.281, 4.019, 0.669]], "In": [[7.613, 5.384, 9.858], [6.4, 7.908, 8.014], [0.523, 7.926, 6.549], [7.492, 9.187, 2.09], [9.593, 0.876, 4.178], [5.074, 1.137, 2.625], [2.223, 1.998, 10.558], [9.667, 2.495, 9.933], [0.527, 0.444, 7.632], [3.849, 6.096, 6.618]], "O": [[4.271, 8.18, 7.724], [6.062, 6.916, 9.887], [9.894, 9.106, 7.657], [1.352, 2.28, 8.652], [0.263, 1.48, 0.274], [3.688, 7.735, 2.017], [6.696, 3.967, 8.494], [1.902, 9.777, 0.905], [2.37, 5.311, 3.122], [2.899, 10.636, 9.202], [6.942, 2.201, 2.45], [1.71, 9.573, 7.164], [4.376, 3.374, 2.342], [6.138, 4.277, 0.515], [2.837, 5.003, 8.144], [3.692, 1.648, 4.204], [2.332, 3.96, 0.462], [6.334, 7.345, 1.672], [1.117, 2.895, 3.809], [0.404, 4.058, 6.461], [7.791, 7.289, 5.067], [7.717, 9.348, 9.105], [10.418, 4.957, 2.505], [10.416, 6.183, 4.995], [10.403, 8.782, 4.9], [1.471, 6.677, 0.247], [4.155, 10.668, 6.478], [7.015, 1.311, 7.51], [9.604, 4.278, 8.963], [3.903, 8.376, 10.562], [1.252, 7.817, 2.718], [5.906, 6.065, 6.897], [3.239, 4.186, 5.651], [8.918, 6.666, 10.825], [9.738, 0.578, 6.215], [9.671, 0.718, 8.891], [8.754, 3.825, 0.564], [4.298, 2.838, 10.165], [5.762, 10.365, 1.343], [7.437, 5.213, 3.032], [5.946, 0.627, 4.574], [10.779, 0.036, 2.727], [6.307, 3.593, 5.553], [1.846, 1.4, 6.179], [4.04, 5.733, 0.323], [2.305, 7.158, 5.676], [2.605, 9.865, 4.282], [4.622, 6.381, 4.482], [10.827, 6.517, 8.003], [9.168, 2.87, 4.232], [7.318, 1.905, 10.372], [5.46, 0.159, 9.544], [3.483, 1.03, 1.131], [10.734, 8.935, 10.353], [8.962, 7.704, 2.64], [8.169, 10.203, 3.893], [5.934, 8.791, 3.781], [4.358, 2.407, 7.465], [6.989, 9.516, 6.527], [8.156, 6.728, 8.23], [8.626, 4.737, 6.41], [8.628, 10.435, 0.897]], "Sn": [[10.661, 10.428, 0.771], [8.408, 10.621, 7.563], [9.418, 7.924, 9.289], [10.616, 4.243, 4.368], [2.436, 3.2, 7.21], [4.072, 10.335, 0.033], [6.395, 6.759, 3.706], [2.963, 3.532, 3.796], [5.749, 2.102, 8.916], [2.879, 7.13, 3.776]], "Zn": [[7.187, 10.702, 10.474], [0.869, 9.505, 3.616], [5.642, 1.784, 6.082], [8.938, 5.876, 1.746], [2.414, 5.605, 9.844], [1.165, 5.177, 1.56], [7.388, 3.531, 3.951]]}}, "structure_relaxed_by_dft": {"cubic_cell_side_angstrom": 10.816, "positions_angstrom": {"Ge": [[6.69, 9.891, 4.852], [7.267, 2.999, 0.958], [10.03, 5.011, 7.437], [6.906, 4.602, 6.82], [9.358, 7.472, 4.33], [2.969, 0.37, 5.239], [5.022, 7.19, 0.462], [3.391, 9.688, 7.748], [2.115, 8.037, 1.071], [4.27, 4.017, 0.668]], "In": [[7.581, 5.374, 9.838], [6.399, 7.889, 7.985], [0.537, 7.906, 6.538], [7.483, 9.163, 2.081], [9.574, 0.864, 4.185], [5.066, 1.127, 2.622], [2.229, 1.996, 10.522], [9.662, 2.501, 9.911], [0.53, 0.428, 7.634], [3.841, 6.077, 6.592]], "O": [[4.272, 8.163, 7.697], [6.053, 6.924, 9.861], [9.889, 9.091, 7.648], [1.323, 2.29, 8.637], [0.275, 1.491, 0.276], [3.688, 7.724, 1.988], [6.665, 3.961, 8.471], [1.908, 9.774, 0.906], [2.373, 5.315, 3.117], [2.867, 10.634, 9.18], [6.933, 2.177, 2.446], [1.726, 9.552, 7.131], [4.381, 3.378, 2.343], [6.133, 4.273, 0.509], [2.836, 4.988, 8.117], [3.673, 1.638, 4.188], [2.325, 3.95, 0.468], [6.327, 7.325, 1.67], [1.113, 2.883, 3.827], [0.41, 4.059, 6.462], [7.771, 7.281, 5.064], [7.708, 9.314, 9.098], [10.394, 4.953, 2.528], [10.392, 6.183, 5.014], [10.392, 8.789, 4.896], [1.445, 6.65, 0.226], [4.168, 10.642, 6.448], [6.996, 1.309, 7.488], [9.562, 4.284, 8.954], [3.865, 8.357, 10.512], [1.249, 7.795, 2.69], [5.897, 6.061, 6.865], [3.233, 4.172, 5.635], [8.888, 6.658, 10.804], [9.713, 0.591, 6.223], [9.654, 0.71, 8.901], [8.762, 3.803, 0.592], [4.287, 2.826, 10.142], [5.751, 10.325, 1.327], [7.418, 5.193, 3.035], [5.951, 0.637, 4.552], [10.751, 0.048, 2.717], [6.27, 3.582, 5.533], [1.831, 1.379, 6.169], [4.032, 5.725, 0.3], [2.301, 7.14, 5.658], [2.62, 9.814, 4.253], [4.607, 6.346, 4.455], [0.008, 6.513, 8.016], [9.145, 2.856, 4.239], [7.292, 1.904, 10.344], [5.426, 0.146, 9.503], [3.488, 1.037, 1.143], [10.73, 8.897, 10.355], [8.95, 7.686, 2.634], [8.155, 10.16, 3.891], [5.89, 8.765, 3.787], [4.325, 2.392, 7.452], [6.974, 9.491, 6.528], [8.156, 6.698, 8.198], [8.612, 4.709, 6.383], [8.614, 10.416, 0.89]], "Sn": [[10.637, 10.421, 0.76], [8.388, 10.603, 7.564], [9.415, 7.897, 9.269], [10.585, 4.233, 4.382], [2.412, 3.194, 7.189], [4.05, 10.313, 0.037], [6.383, 6.743, 3.702], [2.956, 3.531, 3.78], [5.73, 2.096, 8.89], [2.883, 7.143, 3.759]], "Zn": [[7.153, 10.675, 10.454], [0.872, 9.486, 3.585], [5.596, 1.773, 6.061], [8.918, 5.848, 1.741], [2.394, 5.577, 9.809], [1.159, 5.167, 1.562], [7.364, 3.504, 3.943]]}}, "run_times": ["melt and quench on the learned potential PET-MAD-S 1.6 (with VASP's single points, to correct its pressure), 6 runs (97 to 102 atoms): 3,285 to 9,287 s each on 16 vCPUs (AMD EPYC, Intel Xeon).", "r²SCAN+rVV10 relaxation in VASP, 6 runs (97 to 102 atoms): 999 to 1,637 s each on 16 vCPUs (AMD EPYC).", "r²SCAN response to a field in VASP, 4 runs (97 to 102 atoms): 1,857 to 5,496 s each on 16 vCPUs (AMD EPYC, Intel Xeon).", "r²SCAN+rVV10 force constants in VASP, 4 runs (97 to 102 atoms): 1,955 to 2,950 s each on 16 vCPUs (AMD EPYC).", "r²SCAN+rVV10 elastic constants in VASP, 6 runs (97 to 102 atoms): 2,722 to 4,437 s each on 16 vCPUs (AMD EPYC, Intel Xeon).", "HSE06 levels in VASP, 4 runs (97 to 102 atoms): 324 to 412 s each on 16 vCPUs (AMD EPYC).", "r²SCAN optical spectrum in VASP, 4 runs (97 to 102 atoms): 1,518 to 3,292 s each on 16 vCPUs (AMD EPYC, Intel Xeon)."]}